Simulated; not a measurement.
{"formula": "MoB2O6", "space_group": "C2", "property": "spontaneous polarisation and its reversal", "method": {"name": "r²SCAN, by the Berry phase along a path from a relaxed non-polar structure, at 0 K", "program": "The DFT code, with our own scripts for that structure, the path, the branch and the barrier", "known_error": "No measurement tests this route's polarisation, but those of 22 ferroelectric phases were typically 28% from the measured ones in our tests."}, "notes": ["The polarisation by this route is the change from the reference, a non-polar structure halfway to the reversed crystal, on the one branch that the Berry phase follows over 6 points of a path from there to the crystal, which are interpolated and not relaxed. It is the charge that this route carries, and one that moves other atoms, or turns whole molecules, can give another size or the opposite sign.", "The reference was relaxed with its symmetry held, and is given with its own axes, origin and order of sites.", "The shifts of the crystal's sites run from the reference to the crystal, and are measured from the mean of the O atoms.", "The ideal field comes from the path's steepest slope of the energy against the polarisation, with the whole crystal turning over at once. Real crystals switch at far lower fields, by moving the walls between domains, if they don't break down first.", "Of two far references that were found, DFT was given only the one that a learned potential, PET-OMat, chose after relaxing each itself. No value here is the potential's.", "References were sought only in the crystal's primitive cell. An antipolar order that needs a larger cell wasn't tried, and could lie far lower, even below the crystal.", "Beside a near reference, a far one is taken for the top of the polar well only where a firm path with a low barrier leads to it.", "The remaining notes are on the crystal's structure and ground state.", "In a wide-gap oxide of Ti, V, Nb, Ta, Mo or W, the gap in r²SCAN is typically 0 to 15% below the measured edge of absorption, by our tests."], "caution": "Some of these results are doubtful; see the notes after them.", "values": {"spontaneous_polarisation_μC_per_cm2": null, "switching_barrier_upper_bound_meV_per_atom": 290, "polar_well_depth_upper_bound_meV_per_atom": 254, "ideal_switching_field_upper_bound_MV_per_cm": 178, "polarisation_by_this_route_μC_per_cm2": 62.6, "its_components_along_the_axes_μC_per_cm2": {"b": 62.6}, "quanta_between_branches_μC_per_cm2": {"b": 71.6}, "shifts_along_the_polarisation_Å": {"Mo": 0.1, "B": 0.52, "O1": 0.24, "O2": 0.01, "O3": -0.25}, "reference_band_gap_eV": 1.52, "reference_energy_above_the_crystal_meV_per_atom": 254, "reference_structure": {"space_group": "C222", "cell": {"a": 5.301, "b": 8.105, "c": 4.593}, "sites": [["Mo", "2a", 0, 0, 0], ["B", "4k", 0.25, 0.25, 0.5892], ["O", "4k", 0.25, 0.25, 0.3083], ["O", "8l", 0.2108, 0.1075, 0.7645]]}}, "structure": {"cell": {"a": 8.753, "b": 4.339, "c": 5.11, "beta": 91.14}, "sites": [["Mo", "2a", 0, 0, 0], ["B", "4c", 0.2426, 0.3461, 0.3737], ["O", "4c", 0.1006, 0.2436, 0.2196], ["O", "4c", 0.1281, 0.7688, 0.8231], ["O", "4c", 0.2368, 0.6698, 0.3992]], "relaxed_in": "r²SCAN", "starting_structure": "a calculated one from the Open Quantum Materials Database"}, "ground_state": {"method": "r²SCAN", "program": "dft", "energy_above_hull_meV_per_atom": 71, "magnetic_order": "none"}, "notes_on_the_results": {"notes": ["The polarisation is given as this route's and not as the crystal's, since the route breaks covalent bonds of B and O, and so doesn't show that a field could reverse the crystal.", "The path has a hump, 57% of the way from the crystal to the reference. It may be far smaller or absent on a better path, and another route could be easier. Without the hump, the barrier would be the reference's own height.", "The path has a gap at every point that was calculated.", "Another reference, in space group C2/m, lies 347 meV per atom above the crystal. Its unrelaxed path's barrier is 347 meV per atom. By that route the polarisation would be 44.9 μC/cm² along −b, since other atoms end in other places, and so more or less charge is carried across the crystal.", "Another reference, in space group C2/m, lies 509 meV per atom above the crystal. It gives no polarisation, since it has no gap, or one under 0.15 eV, in r²SCAN (whose gaps are usually too narrow).", "The search went on to far references, which take a large shear, or a shift of over 1.2 Å for some atom or 0.56 Å as a root mean square. Their paths' values are printed only for comparison, since a real crystal may well not switch by so long a route.", "A far one, in space group P-3, lies 70.8 meV per atom above the crystal. Its unrelaxed path's barrier is 1051 meV per atom, and it carries 44.9 μC/cm²."]}, "run_times": {"this_property": ["r²SCAN relaxation, 5 runs (9 atoms): from 9 s (105 k-points, 2 steps) to 23 s (120 k-points, 12 steps) on 4 vCPUs (AMD EPYC), summing to 85 s.", "r²SCAN relaxation, 6 runs (9 atoms): from 7 s (392 k-points, 2 steps) to 14 s (980 k-points, 7 steps) on 16 vCPUs (AMD EPYC), summing to 55 s.", "r²SCAN single point (9 atoms, 480 k-points): 13 s on 4 vCPUs (AMD EPYC).", "r²SCAN single point (9 atoms, 980 k-points): 9 s on 16 vCPUs (AMD EPYC).", "r²SCAN single point with band energies, 5 runs (9 atoms): from 7 s (105 k-points, bands at 16 k-points) to 12 s (120 k-points, bands at 76 k-points) on 4 vCPUs (AMD EPYC), summing to 49 s.", "r²SCAN single point with band energies (9 atoms, 120 k-points, bands at 371 k-points): 9 s on 16 vCPUs (AMD EPYC).", "r²SCAN single point with Berry-phase polarisation, 13 runs (9 atoms): from 13 s (448 k-points) to 22 s (567 k-points) on 4 vCPUs (AMD EPYC), summing to 4.0 min.", "r²SCAN single point with Berry-phase polarisation, 9 runs (9 atoms, 448 k-points): 7 to 12 s each on 16 vCPUs (AMD EPYC), summing to 92 s.", "The learned potential PET-OMat, screening of polarisation-switching paths (9 atoms, 2 paths): 18 s on 4 vCPUs (Intel Xeon).", "Together these used 71 vCPU-minutes."]}}